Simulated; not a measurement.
{"formula": "C6H3N2SBr", "space_group": "P-1", "property": "point defect", "of": {"defect": "C vacancy", "site": ["C", "2i", 0.1914, 0.2553, 0.0927]}, "method": {"name": "DD-RSH-CAM supercell at one k-point, with the atoms held where r²SCAN+rVV10 left them after a search in PBEsol, and corrected for its size", "program": "VASP 6.6.1, with our DFT code for the band gap and the permittivities, and pydefect 0.10.1 for the correction"}, "notes": ["Only the nearest neighbours are listed, so longer bonds may be left out.", "The remaining notes are on the crystal's structure and ground state.", "In a crystal of molecules, the gap in r²SCAN+rVV10 was typically 35 to 45% narrower than by G₀W₀ in our tests."], "caution": "Some of these results are doubtful; see the notes after them.", "values": {"host_band_gap_eV": 4.47, "stable_charges": [0], "further_charges_may_be_stable": true, "transition_levels": []}, "structure": {"cell": {"a": 6.982, "b": 7.142, "c": 7.582, "alpha": 68.84, "beta": 76.25, "gamma": 69.36}, "sites": [["C", "2i", 0.1661, 0.0702, 0.2378], ["C", "2i", 0.1914, 0.2553, 0.0927], ["C", "2i", 0.2012, 0.8892, 0.1953], ["C", "2i", 0.2539, 0.2609, 0.9057], ["C", "2i", 0.2625, 0.8874, 0.0043], ["C", "2i", 0.2908, 0.0762, 0.8589], ["H", "2i", 0.1224, 0.0733, 0.3839], ["H", "2i", 0.1641, 0.3949, 0.1322], ["H", "2i", 0.2769, 0.4016, 0.7961], ["N", "2i", 0.3053, 0.7253, 0.9374], ["N", "2i", 0.3563, 0.0499, 0.6852], ["S", "2i", 0.378, 0.8088, 0.7125], ["Br", "2i", 0.1789, 0.6375, 0.3869]], "relaxed_in": "r²SCAN+rVV10", "starting_structure": "a measured one from the Crystallography Open Database"}, "ground_state": {"method": "r²SCAN+rVV10", "program": "our DFT code", "energy_above_hull_meV_per_atom": 332, "magnetic_order": "none"}, "notes_on_the_results": {"notes": ["Charges from +2 to −2 were calculated, in a supercell of 104 atoms whose images lie 11.3 Å apart. There, at one mean-value k-point, away from Γ, VASP relaxed nine defect structures with PBEsol, and then, with r²SCAN+rVV10, the best at each charge that the defect held. A relaxation stops, often at its first step in the second functional, once it is predicted to gain under 4 meV more in the first or 8 meV in the second, and that gain is counted. One that runs out of steps may have up to 50 meV left. The size correction (after Kumagai and Oba) uses a static permittivity of 2.6 to 4.1 by axis. Of three sites it is on the one that is lowest at a charge of 0, by 0.27 and 3.21 eV in PBEsol. Its other charges were started only there, and on another site its levels may differ. Of the six sites that C has, only three were calculated.", "VASP then ran DD-RSH-CAM on one of the defect's structures and on the perfect cell, with the atoms held. Those are the states that were stable in r²SCAN or might become so, and the hybrid hasn't tested any other charge. The valence-band top is the perfect cell's highest level, moved by r²SCAN's step from its k-point to the true top, and the gap of 4.5 eV is DD-RSH-CAM's by our DFT code. DD-RSH-CAM's share of exact exchange falls from 100% at short range to 30% at long range, which is the inverse of the crystal's electronic permittivity, and is half way between at 0.4 Å.", "The defect seems to be neutral at every Fermi level, with no level found in the gap. No positive state was found to be stable in the gap. No negative state was found to be stable in the gap.", "Counting from the valence-band top, the study from r²SCAN+rVV10's energies, in HSE06's gap of 3.2 eV, has no level in the gap.", "At a charge of 0, one H atom nearby moves 1.7 Å, and then has 1 C at 1.10 Å, while one other H atom moves 1.6 Å, and 3 atoms have between them formed 1 C–H bond of 1.10 Å and 1 C–C bond of 1.52 Å.", "The study in r²SCAN has these doubts, which the hybrid hasn't tested. A separate search, for the crystal's doping limits, found this defect lower, with a formation energy at the valence-band top of 3.49 eV at a charge of −1, though perhaps on another site. So a stable charge or a level may be missing or wrong here."], "on_the_method": {"known_error": "This sort of defect wasn't checked systematically, but donors' levels deeper than 0.1 eV were 0.4 eV from measured ones on average, and anion vacancies' 0.2 eV."}}, "run_times": {"this_property": ["Our DFT code, r²SCAN DFPT permittivity and Born charges with their ground state (26 atoms, 48 k-points, further k-points of its own for the field's response): 22 s on 16 vCPUs (Intel Xeon).", "Our DFT code, RPA@r²SCAN dielectric matrix at one q-point with its ground state (26 atoms, 2 k-points, 1,365 empty bands, 150 eV screening cutoff): 44 s on 16 vCPUs (Intel Xeon).", "Our DFT code, DD-RSH-CAM single point (26 atoms, 36 k-points): 3.6 min on 16 vCPUs (Intel Xeon).", "Our DFT code, DD-RSH-CAM's screened stand-in single point with band energies (26 atoms, 36 k-points, bands at 3 k-points): 3.4 min on 16 vCPUs (Intel Xeon).", "Our DFT code, r²SCAN single point, 2 runs (26 atoms): 5 s (36 k-points) and 12 s (120 k-points) on 16 vCPUs (AMD EPYC).", "Our DFT code, r²SCAN single point with band energies, 4 runs (26 atoms): from 7 s (36 k-points, bands at 44 k-points) to 12 s (36 k-points, bands at 145 k-points) on 16 vCPUs, summing to 36 s.", "Our DFT code, HSE06 single point with band energies (26 atoms, 36 k-points, bands at 3 k-points): 2.4 min on 16 vCPUs (Intel Xeon).", "Our DFT code, r²SCAN DFPT Γ-point phonons, permittivity and Born charges with their ground state (26 atoms, 48 k-points, further k-points of its own for the field's response): 69 s on 16 vCPUs (Intel Xeon).", "pydefect, finite-size charge corrections, 6 runs: 2 to 3 s each on 4 vCPUs (AMD EPYC), summing to 13 s.", "Its runs, timed or not, include those on the perfect crystal, and the semilocal search for the defect's structures."]}}